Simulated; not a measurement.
{"formula": "Na3Li3CoBr8", "space_group": "R-3m", "property": "effective masses", "method": {"name": "r²SCAN+U+rVV10 without spin–orbit coupling or phonons, as the bare bands' conductivity masses, averaged over each edge's carriers at 300 K", "program": "The DFT code and BoltzTraP2 26.3.1"}, "notes": ["A carrier's mass is the harmonic mean over directions.", "The distance to the next band is the least at one k-point, among the states within 0.1 eV of the edge.", "The masses are averaged over magnetic domains.", "The moments are held in their order, which a real crystal may have lost at 300 K. Another order, even of nearly the same energy, can halve or double a heavy mass.", "Values are capped at 50 mₑ. A heavier mass is only rough, and the interpolation's noise can make it far too light.", "These masses can depend strongly on the U, and with the same U two codes differed by a quarter in one of our tests. Real carriers in such a crystal may hop as small polarons, which are left out.", "The remaining notes are on the crystal's structure and ground state.", "In our tests on five chlorides and bromides, the gap in r²SCAN with a U was up to 1.5 eV too narrow.", "r²SCAN+U+rVV10 can choose the wrong magnetic order, or give one to a crystal that really has none."], "caution": "Some of these results are doubtful; see the notes after them.", "values": {"electron_mass_mₑ": "over 50", "electron_masses_by_direction_mₑ": {"in the ab plane": "over 50", "along c": "over 50"}, "electron_density_of_states_mass_mₑ": 18, "effective_density_of_conduction_states_at_300_K_per_cm3": 1.9e+21, "distance_to_the_next_conduction_band_of_its_spin_eV": 0.4, "hole_mass_mₑ": 2.2, "hole_masses_by_direction_mₑ": {"in the ab plane": 1.9, "along c": 3.6}, "hole_density_of_states_mass_mₑ": 3.1, "effective_density_of_valence_states_at_300_K_per_cm3": 1.4e+20, "distance_to_the_next_valence_band_of_its_spin_eV": 0.1}, "structure": {"cell": {"a": 7.865, "c": 19.96}, "sites": [["Na", "9d", 0.5, 0, 0.5], ["Li", "9e", 0.5, 0, 0], ["Co", "3a", 0, 0, 0], ["Br", "6c", 0, 0, 0.2563], ["Br", "18h", 0.161, 0.839, 0.0735]], "relaxed_in": "r²SCAN+U+rVV10 (U = 2.3 eV on Co)", "starting_structure": "a calculated one from the Alexandria database"}, "ground_state": {"method": "r²SCAN+U+rVV10", "program": "dft", "energy_above_hull_meV_per_atom": 14, "magnetic_order": "antiferromagnetic"}, "notes_on_the_results": {"notes": ["Electrons: 250 mₑ in the ab plane and 750 along c, with a harmonic mean of 320. Their density-of-states mass, with all bands and valleys, is 17.8 mₑ. At the edge's own wavevector, the next band of its spin lies 0.50 eV higher. Among the states within 0.1 eV of the edge, that vertical distance falls to about 0.40 eV.", "The magnetic cell is twice as large as the crystal's primitive cell. That folds the bands, so the next band can be the same one, brought from another wavevector.", "The remaining notes are on the crystal's structure and ground state.", "The spins lie 7.9 Å or more apart and hardly couple, so they would be paramagnetic at all but the lowest temperatures."], "on_the_method": {"known_error": "We have no test on magnets or on bands as narrow as its electrons', whose masses depend strongly on the functional and the U, and whose real carriers often hop as small polarons."}}, "run_times": {"this_property": ["r²SCAN+U+rVV10 single point with band energies, 5 runs (30 atoms, 64 k-points, spin-polarised): from 57 s (bands at 28 k-points) to 4.0 min (bands at 320 k-points) on 16 vCPUs, summing to 8.6 min.", "BoltzTraP2, band interpolation and Boltzmann transport (30 atoms, 20 bands, 441 irreducible k-points): 4 s on 4 vCPUs (AMD EPYC).", "Together these used 2.3 vCPU-hours."]}}